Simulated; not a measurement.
{"formula": "Cu5Au", "space_group": "Cm", "property": "relaxed structure and formation energy", "method": {"name": "r²SCAN", "program": "dft", "known_error": "On alloys and other crystals with few anions or none in our tests, it missed measured formation enthalpies by 0.05 eV per atom and volumes by 1.5% on average. Its competing phases and elements may have used any of our builds. Put on one zero, their energies agreed within 0.13 meV per atom in nine of ten, but about one magnetic run in fifty ended in another state."}, "notes": ["A learned potential took the relaxation's first steps, and DFT finished it. No distortion of lower symmetry was looked for, except any that an order of spins or orbitals brings, so the crystal may be unstable against one.", "The values with spin–orbit coupling rest on a further run, with no atom moved. All the others leave it out.", "The hull is built from a list of measured and predicted phases of these elements, in the same method. Most of those were relaxed by a learned potential and then loosely by DFT, which in a few left the potential's cell as it was.", "In our tests the cohesive energies of 22 transition metals missed by 0.4 eV per atom on average, and a compound carries its elements' errors in proportion.", "The states at the Fermi level are averaged over about 0.1 eV.", "A label such as Cu1 counts that element's sites, in the structure's order.", "The formation energy is relative to fcc Cu and fcc Au."], "structure": {"cell": {"a": 9.605, "b": 2.678, "c": 6.131, "beta": 106.53}, "sites": [["Cu", "2a", 0, 0, 0], ["Cu", "2a", 0.0448, 0, 0.6166], ["Cu", "2a", 0.3268, 0, 0.6824], ["Cu", "2a", 0.6554, 0, 0.3527], ["Cu", "2a", 0.7035, 0, 0.9233], ["Au", "2a", 0.3718, 0, 0.2684]], "relaxed_in": "r²SCAN", "before_relaxation": {"source": "a calculated one from the Alexandria database", "space_group": "Cm", "cell": {"a": 9.757, "b": 2.692, "c": 6.257, "beta": 106.65}, "sites": [["Cu", "2a", 0, 0, 0], ["Cu", "2a", 0.0445, 0, 0.6165], ["Cu", "2a", 0.3264, 0, 0.6807], ["Cu", "2a", 0.6557, 0, 0.353], ["Cu", "2a", 0.7043, 0, 0.9229], ["Au", "2a", 0.372, 0, 0.2678]]}}, "values": {"formation_energy_eV_per_atom": 0.019, "energy_above_hull_meV_per_atom": 47, "cohesive_energy_eV_per_atom": 3.8, "band_gap_eV": 0.0, "states_at_fermi_level_per_eV_per_atom": 0.29, "unenhanced_sommerfeld_coefficient_mJ_per_K2_per_mol_of_atoms": 0.69, "density_g_per_cm3": 11.31, "volume_Å3_per_atom": 12.6, "magnetic_order": "none", "formation_energy_with_spin_orbit_eV_per_atom": 0.01, "band_gap_with_spin_orbit_eV": 0.0, "states_at_fermi_level_with_spin_orbit_per_eV_per_atom": 0.3, "dimensions_of_bonding": 3, "is_polar": true, "nearest_neighbours_Å": {"Cu–Cu": 2.45, "Cu–Au": 2.62}, "neighbours": {"Cu1": "10 Cu at 2.51 to 2.75 Å and 2 Au at 2.68 Å [anticuboctahedron]", "Cu2": "10 Cu at 2.45 to 2.68 Å and 2 Au at 2.66 Å [anticuboctahedron]", "Cu3": "11 Cu at 2.52 to 2.68 Å and 1 Au at 2.69 Å [anticuboctahedron]", "Cu4": "9 Cu at 2.55 to 2.80 Å and 3 Au (1 at 2.62 and 2 at 2.64 Å) [anticuboctahedron]", "Cu5": "10 Cu at 2.45 to 2.80 Å and 2 Au at 2.63 Å [anticuboctahedron]", "Au": "10 Cu at 2.62 to 2.69 Å and 2 Au at 2.68 Å [anticuboctahedron]"}, "lowest_mixture_of_other_formulas": [{"formula": "Cu3Au", "space_group": "Pm-3m", "share_of_atoms": 0.667, "formation_energy_eV_per_atom": -0.041, "structure_is_from": "the Materials Project"}, {"formula": "Cu", "share_of_atoms": 0.333}], "energy_above_that_mixture_meV_per_atom": 47}, "notes_on_the_results": {"notes": ["Another structure of this formula, one from Alexandria in space group Cmmm, lies 37 meV per atom below the crystal. That structure has a formation energy of −0.018 eV per atom and 12.5 Å³ per atom, and is listed with 6 atoms in its primitive cell. On its own mesh of k-points, that structure's gap is zero in r²SCAN.", "No lower state came from starting with parallel spins."]}, "run_times": {"relaxation_and_ground_state": ["The learned potential PET-MAD, first guess at the structure, which DFT may not use (6 atoms): 11 s on 4 vCPUs (Intel Xeon).", "r²SCAN single point, 5 runs (6 atoms): from 10 s (120 k-points, spin-polarised) to 55 s (1,152 k-points) on 4 vCPUs, summing to 2.4 min.", "r²SCAN relaxation, 2 runs (6 atoms): 5 s (480 k-points, 4 steps) and 37 s (1,152 k-points, 6 steps) on 16 vCPUs.", "r²SCAN single point with band energies (6 atoms, 648 k-points, bands at 777 k-points): 11 s on 16 vCPUs (AMD EPYC).", "r²SCAN single point with density of states (6 atoms, 270 k-points, 2,160-point k-mesh for the density of states): 19 s on 16 vCPUs (AMD EPYC).", "r²SCAN+SOC single point with density of states (6 atoms, 270 k-points, 2,160-point k-mesh for the density of states): 42 s on 16 vCPUs (Intel Xeon).", "Together these used 41 vCPU-minutes."]}}